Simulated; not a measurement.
{"formula": "Ca2YGa4", "space_group": "Immm", "property": "Bader charges", "method": {"name": "r²SCAN, with Bader's analysis of the density", "program": "our DFT code", "known_error": "In our tests on over 100 crystals, our DFT code's and VASP's mean charges of an element differed by 0.01 e in the median, and by about 0.3 e at most, in perchlorates, where our DFT code's match a calculation with all the electrons."}, "notes": ["Sites are numbered by element in the order of the structure's list, and are given only where an element's atoms differ by 0.05 e or more.", "A Bader charge is not an oxidation state: in a salt it's usually smaller, and in an alloy it also counts how the atoms share the space.", "Our own script averages the atoms' charges, and gives any maximum of the density on a bond between two like atoms of a non-metal or metalloid to those atoms.", "Electrons between the atoms, as in an electride, count as an atom's unless the density has a maximum there."], "structure": {"cell": {"a": 4.25, "b": 4.195, "c": 18.669}, "sites": [["Ca", "4i", 0, 0, 0.315], ["Y", "2b", 0, 0.5, 0.5], ["Ga", "4i", 0, 0, 0.1369], ["Ga", "4j", 0.5, 0, 0.4353]], "relaxed_in": "r²SCAN", "starting_structure": "a calculated one from the Alexandria database"}, "values": {"mean_charges_e": {"Ca": 1.35, "Y": 1.67, "Ga": -1.09}, "charges_of_unlike_sites_e": {"Ga1": -1.29, "Ga2": -0.89}, "mean_basin_volumes_Å3": {"Ca": 15.8, "Y": 17.7, "Ga": 29.3}}, "ground_state": {"method": "r²SCAN", "program": "our DFT code", "energy_above_hull_meV_per_atom": 0, "magnetic_order": "none"}, "run_times": {"this_property": ["Our DFT code, r²SCAN single point with Bader charges (7 atoms, 576 k-points): 24 s on 4 vCPUs (AMD EPYC)."]}}